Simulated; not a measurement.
{"formula": "ScSe2Br2", "space_group": "P-1", "property": "band gap", "method": {"name": "HSE06, without phonons or spin–orbit coupling, but for the values that name the coupling", "program": "dft", "known_error": "In our tests on 150 semiconductors to which it gave 1 to 4 eV, HSE06 missed the measured gap by 0.3 eV on average, and was up to about 1 eV too narrow in ionic ones."}, "notes": ["HSE06's band edges were sought on its k-mesh, at points where the ground state's bands lie at or near their edges, and where its own levels pointed to a narrower gap. So a place that symmetry doesn't fix is usually taken from those bands, and is only rough.", "Coordinates of k are in the reciprocal axes of the conventional cell."], "values": {"band_gap_eV": 1.89, "gap_type": "indirect", "valence_top_at": "zone-boundary point k = (0.5, 0, −0.5)", "conduction_bottom_at": "near k = (0.17, 0.47, −0.04)", "least_direct_gap_eV": 2.06, "least_direct_gap_at": "near k = (0.25, 0.04, −0.19)", "band_gap_with_spin_orbit_eV": 1.88}, "structure": {"cell": {"a": 6.901, "b": 7.401, "c": 7.736, "alpha": 58.3, "beta": 85.88, "gamma": 62.57}, "sites": [["Sc", "2i", 0.1605, 0.1776, 0.4961], ["Se", "2i", 0.0705, 0.3073, 0.795], ["Se", "2i", 0.2397, 0.552, 0.4205], ["Br", "2i", 0.1539, 0.7707, 0.7568], ["Br", "2i", 0.4106, 0.1069, 0.2414]], "relaxed_in": "r²SCAN+rVV10", "starting_structure": "a calculated one from the Alexandria database"}, "ground_state": {"method": "r²SCAN+rVV10", "program": "dft", "energy_above_hull_meV_per_atom": 90, "band_gap_eV": 1.32, "magnetic_order": "none"}, "notes_on_the_results": {"notes": ["The gap with spin–orbit coupling is HSE06's, less the 0.01 eV that the coupling takes from the gap in r²SCAN on this structure."]}, "run_times": {"this_property": ["HSE06 single point with band energies (10 atoms, 60 k-points, bands at 10 k-points): 39 s on 32 vCPUs (Intel Xeon).", "r²SCAN single point (10 atoms, 36 k-points): 10 s on 4 vCPUs (Intel Xeon).", "r²SCAN single point (10 atoms, 150 k-points): 8 s on 16 vCPUs (Intel Xeon).", "r²SCAN single point with band energies, 2 runs (10 atoms, 36 k-points): 8 s (bands at 156 k-points) and 8 s (bands at 106 k-points) on 16 vCPUs (Intel Xeon).", "r²SCAN single point with band energies (10 atoms, 36 k-points, bands at 15 k-points): 11 s on 4 vCPUs (Intel Xeon).", "r²SCAN+SOC single point with band energies (10 atoms, 36 k-points, with a search for the band edges over many further k-points): 6 s on 16 vCPUs (AMD EPYC).", "Together these used 30 vCPU-minutes.", "Of these, the runs added for a study of the band edges with spin–orbit coupling (methods run: r²SCAN, r²SCAN+SOC) used 9.4 vCPU-minutes.", "A calculation may also rest on runs that weren't added for it."]}}